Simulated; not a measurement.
{"formula": "AlMoO4", "space_group": "Cmmm", "property": "electronic permittivity and Born charges", "method": {"name": "HSE06 perturbation theory, with the ions held, on the structure from r²SCAN+U (U = 2.7 eV on Mo), in its magnetic order", "program": "dft", "known_error": "In our tests of HSE06 on 15 magnetic insulators, beside four in which it gave no value or didn't finish, the electronic permittivity was typically 6% from the measured one, and no crystal's mean error was much over 10%, except in two compounds of Eu, whose values were 20 and 51% too high, but no tested crystal had a moment on a 4d or 5d metal."}, "notes": ["The indices and the reflectance, at normal incidence, hold well below the gap and above the vibrations, and the polarisability is by Clausius and Mossotti's relation. A single permittivity is a mean over directions, and the single index and the reflectance follow from the mean electronic permittivity. The principal indices are listed lowest first, and the birefringence is their spread.", "Tensors have x along a and y in the plane of a and b, and a Born tensor is that of the atom at its site's listed position, with a row for each direction of the field. An element's sites are numbered in the structure's order.", "The structure's stability wasn't tested in HSE06.", "The remaining notes are on the crystal's structure and ground state.", "The gap in r²SCAN+U may be too narrow, but a U on Mo or W can also open a gap in a crystal that is really a metal.", "r²SCAN+U can choose the wrong magnetic order, or give one to a crystal that really has none.", "A U can give moments to a compound with one d electron that really has none, as it does the metal SrVO₃, and VO₂, whose ions really pair."], "caution": "The crystal's structure or ground state is in some doubt; see the notes after the results.", "values": {"electronic_permittivity": 5.22, "refractive_index": 2.28, "principal_refractive_indices": [1.985, 2.298, 2.537], "birefringence": 0.552, "reflectance_below_the_gap": 0.153, "electronic_polarisability_Å3_per_formula_unit": 8.37, "electronic_permittivity_tensor": [[5.28, 0, 0], [0, 3.94, 0], [0, 0, 6.44]], "born_charges_e": [{"site": "Al", "mean": 4.04, "tensor": [[4.9, 0, 0], [0, 4.09, 0], [0, 0, 3.14]]}, {"site": "Mo", "mean": 6.16, "tensor": [[6.88, 0, 0], [0, 3.59, 0], [0, 0, 8.0]]}, {"site": "O1", "mean": -2.62, "tensor": [[-4.52, 0, 0], [0, -1.31, 0], [0, 0, -2.03]]}, {"site": "O2", "mean": -2.48, "tensor": [[-1.37, 0, 0], [0, -2.53, 0], [0, 0, -3.54]]}]}, "structure": {"cell": {"a": 6.29, "b": 6.439, "c": 2.964}, "sites": [["Al", "2a", 0, 0, 0], ["Mo", "2c", 0.5, 0, 0.5], ["O", "4h", 0.1978, 0, 0.5], ["O", "4i", 0, 0.2914, 0]], "relaxed_in": "r²SCAN+U (U = 2.7 eV on Mo)", "starting_structure": "a calculated one from the Alexandria database"}, "ground_state": {"method": "r²SCAN+U", "program": "dft", "energy_above_hull_meV_per_atom": 23, "magnetic_order": "antiferromagnetic"}, "notes_on_the_results": {"notes": ["The remaining notes are on the crystal's structure and ground state.", "A U works against bonds between atoms of Mo or W, and favours moments in their place: in our tests with r²SCAN, it removed the pairs of MoO₂'s measured structure, and took the real La₂Mo₂O₇ from 9 to 67 meV per atom above the hull. Here such atoms have moments and lie near enough to bond, so those moments, the structure and any gap may be false, and the crystal may seem more stable than it is."]}, "run_times": {"this_property": ["HSE06 single point (12 atoms, 32 k-points, spin-polarised): 32 s on 16 vCPUs (AMD EPYC).", "HSE06 DFPT permittivity and Born charges with their ground state (12 atoms, 32 k-points, spin-polarised): 3.4 min on 16 vCPUs (Intel Xeon).", "Together these used 62 vCPU-minutes."]}}